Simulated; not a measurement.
{"formula": "Fr2Pu2O7", "space_group": "C2/m", "property": "effective masses", "method": {"name": "r²SCAN without spin–orbit coupling or phonons, as the bare bands' conductivity masses, averaged over each edge's carriers at 300 K", "program": "The DFT code and BoltzTraP2 26.3.1", "known_error": "We have no test on magnets or on bands as narrow as its electrons', whose masses depend strongly on the functional, and whose real carriers often hop as small polarons."}, "notes": ["A carrier's mass is the harmonic mean over directions.", "The distance to the next band is the least at one k-point, among the states within 0.1 eV of the edge.", "The masses are averaged over magnetic domains.", "A density-of-states mass is that of one band with both spins which would hold as many carriers.", "The moments are held in their order, which a real crystal may have lost at 300 K. Another order, even of nearly the same energy, can halve or double a heavy mass.", "Values are capped at 50 mₑ. A heavier mass is only rough, and the interpolation's noise can make it far too light.", "In reality an actinide's 5f bands are much changed by spin–orbit coupling and by correlation, which are left out, so the figures for any edge that is made of them are only a rough guide.", "Coordinates of k are in the reciprocal axes of the conventional cell.", "The remaining notes are on the crystal's structure and ground state.", "Nearly all the compounds of Fr from which the hull is built are copies of like elements' compounds, so a missing competing phase is likelier than usual.", "A partly filled 5f shell has several states in r²SCAN, and a calculation can end in one that is up to 0.1 eV per atom above the lowest, with another gap and another ranking of the magnetic orders.", "r²SCAN puts the filled 5f levels of plutonium too high and the empty ones too low, so the real gap may be much wider than r²SCAN's, as it was by 1.5 to 2 eV in our tests of three dioxides.", "With spin–orbit coupling a gap in r²SCAN is usually too narrow, so it needn't be nearer the real one than the gap without.", "r²SCAN can choose the wrong magnetic order, or give one to a crystal that really has none."], "caution": "Some of these results are doubtful; see the notes after them.", "structure": {"cell": {"a": 14.293, "b": 4.412, "c": 7.614, "beta": 114.18}, "sites": [["Fr", "4i", 0.4046, 0, 0.6162], ["Pu", "4i", 0.1509, 0, 0.9918], ["O", "2a", 0, 0, 0], ["O", "4i", 0.0931, 0, 0.7309], ["O", "4i", 0.2066, 0, 0.2525], ["O", "4i", 0.3119, 0, 0.0025]], "relaxed_in": "r²SCAN", "starting_structure": "a guess, made by putting other elements into another crystal's structure, with its cell estimated from like compounds, by learned potentials and a fit to DFT's volumes"}, "values": {"electron_mass_mₑ": 9.4, "electron_masses_by_direction_mₑ": {"along b": 3.4, "along a": 37, "normal to the ab plane": "over 50"}, "electron_density_of_states_mass_mₑ": 9.8, "effective_density_of_conduction_states_at_300_K_per_cm3": 7.7e+20, "conduction_bottom_at": "zone-boundary point k = (0.5, 0.5, 0)", "distance_to_the_next_conduction_band_of_its_spin_eV": 0.18, "distance_to_the_conduction_bottom_of_the_other_spin_eV": 0.6, "hole_mass_mₑ": 2.5, "hole_masses_by_direction_mₑ": {"along a": 1.3, "along b": 2.4, "normal to the ab plane": "over 50"}, "hole_density_of_states_mass_mₑ": 2.3, "effective_density_of_valence_states_at_300_K_per_cm3": 8.6e+19, "valence_top_at": "Γ", "distance_to_the_next_valence_band_of_its_spin_eV": 0.51, "distance_to_the_valence_top_of_the_other_spin_eV": 0.65}, "ground_state": {"method": "r²SCAN", "program": "dft", "energy_above_hull_meV_per_atom": 0, "magnetic_order": "ferromagnetic", "kind_of_order_is_decided_in_this_method": false}, "notes_on_the_results": {"notes": ["Electrons, whose edge lies at the zone-boundary point k = (0.5, 0.5, 0): 3.41 mₑ along b, 36.6 along a and 19000 normal to the ab plane, with a harmonic mean of 9.37. Their density-of-states mass, that of one band with both spins which would hold as many carriers as all their valleys do, is 9.81 mₑ. At the edge's own wavevector, the next band of its spin lies 0.36 eV higher. Among the states within 0.1 eV of the edge, that vertical distance falls to about 0.18 eV. The other spin's edge lies about 0.60 eV higher.", "Holes, whose edge lies at Γ: 1.31 mₑ along a, 2.36 along b and 95 normal to the ab plane, with a harmonic mean of 2.51. Their density-of-states mass, that of one band with both spins which would hold as many carriers as all their valleys do, is 2.27 mₑ. At the edge's own wavevector, the next band of its spin lies 0.73 eV lower. Among the states within 0.1 eV of the edge, that vertical distance falls to about 0.51 eV. The other spin's edge lies about 0.65 eV lower.", "HSE06 puts the conduction bottom at Γ, so the electrons' masses may differ from these.", "The gap of these bands, 0.68 eV, is well under HSE06's, 2.32, so their edges may be other states than the real ones, or have other shapes.", "The remaining notes are on the crystal's structure and ground state.", "The ground state's moments on plutonium are the spins alone, without the orbital moments that spin–orbit coupling brings. The real moments on plutonium, and their order, may be quite different, or they may vanish.", "The magnetic order is undecided, since an order that lay near or below parallel spins in rougher runs has no final run on this structure.", "The gap depends on the magnetic order: on the k-points of the final runs in r²SCAN, an order with opposed spins at +13.0 meV per Pu has a gap about 0.4 eV wider than the given order's.", "A distortion to a lower symmetry strains the crystal by up to 0.3% and shifts atoms by up to 0.03 Å, which is averaged out in the structure that is given."]}, "run_times": {"this_property": ["r²SCAN single point with band energies, 6 runs (11 atoms, 200 k-points, spin-polarised): from 91 s (bands at 1 k-point) to 3.2 min (bands at 320 k-points) on 16 vCPUs (Intel Xeon), summing to 12 min.", "BoltzTraP2, band interpolation and Boltzmann transport (11 atoms, 5 bands, 607 irreducible k-points): 8 s on 4 vCPUs (AMD EPYC).", "Together these used 3.1 vCPU-hours."]}}